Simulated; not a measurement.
{"formula": "Zr9Mo4S", "space_group": "P6_3/mmc", "property": "relaxed structure and formation energy", "method": {"name": "r²SCAN", "program": "dft", "known_error": "On alloys and other crystals with few anions or none in our tests, it missed measured formation enthalpies by 0.05 eV per atom and volumes by 1.5% on average. Its competing phases and elements may have used any of our builds. Put on one zero, their energies agreed within 0.13 meV per atom in nine of ten, but about one magnetic run in fifty ended in another state."}, "notes": ["A learned potential took the relaxation's first steps, and DFT finished it. No distortion of lower symmetry was looked for, except any that an order of spins or orbitals brings, so the crystal may be unstable against one.", "The hull is built from a list of measured and predicted phases of these elements, in the same method. Most of those were relaxed by a learned potential and then loosely by DFT, which in a few left the potential's cell as it was.", "In our tests the cohesive energies of 22 transition metals missed by 0.4 eV per atom on average, and a compound carries its elements' errors in proportion.", "The states at the Fermi level are averaged over about 0.1 eV.", "A label such as Zr1 counts that element's sites, in the structure's order.", "The formation energy is relative to ω-Zr (lower in r²SCAN than its usual form), bcc Mo and orthorhombic S₈.", "Our list of phases has no other structure of this formula, so none was compared.", "The relaxed crystal is itself among the listed phases, one from the Materials Project."], "values": {"formation_energy_eV_per_atom": -0.299, "energy_above_hull_meV_per_atom": 26, "cohesive_energy_eV_per_atom": 5.78, "band_gap_eV": 0.0, "states_at_fermi_level_per_eV_per_atom": 0.85, "unenhanced_sommerfeld_coefficient_mJ_per_K2_per_mol_of_atoms": 1.99, "density_g_per_cm3": 7.19, "volume_Å3_per_atom": 20.39, "magnetic_order": "none", "dimensions_of_bonding": 3, "is_polar": false, "nearest_neighbours_Å": {"Zr–S": 2.7, "Mo–Mo": 2.71, "Zr–Mo": 2.9}, "neighbours": {"Zr1": "2 Mo at 2.96 Å, 1 S at 3.14 Å and 10 Zr (4 at 3.25, 4 at 3.26 and 2 at 3.32 Å)", "Zr2": "1 S at 2.70 Å, 4 Mo (1 at 2.90, 1 at 3.02 and 2 at 3.12 Å) and 9 Zr at 3.10 to 3.57 Å", "Mo1": "6 Mo at 2.71 Å and 6 Zr at 3.02 Å [icosahedron]", "Mo2": "4 Mo (2 at 2.71 and 2 at 2.84 Å) and 8 Zr (2 at 2.90, 2 at 2.96 and 4 at 3.12 Å) [icosahedron]", "S": "9 Zr (6 at 2.70 and 3 at 3.14 Å)"}, "lowest_mixture_of_other_formulas": [{"formula": "ZrMo2", "space_group": "Fd-3m", "share_of_atoms": 0.429, "formation_energy_eV_per_atom": -0.13, "structure_is_from": "the Materials Project"}, {"formula": "Zr9S2", "space_group": "I4_1/amd", "share_of_atoms": 0.393, "formation_energy_eV_per_atom": -0.687, "structure_is_from": "the Materials Project"}, {"formula": "Zr", "share_of_atoms": 0.179}], "energy_above_that_mixture_meV_per_atom": 26}, "structure": {"cell": {"a": 8.747, "c": 8.616}, "sites": [["Zr", "6h", 0.5403, 0.0806, 0.25], ["Zr", "12k", 0.1972, 0.3944, 0.0485], ["Mo", "2a", 0, 0, 0], ["Mo", "6h", 0.8918, 0.7836, 0.25], ["S", "2c", "1/3", "2/3", 0.25]], "relaxed_in": "r²SCAN", "before_relaxation": {"source": "a calculated one from the Materials Project", "space_group": "P6_3/mmc", "cell": {"a": 8.763, "c": 8.654}, "sites": [["Zr", "6h", 0.5383, 0.0766, 0.25], ["Zr", "12k", 0.1983, 0.3966, 0.048], ["Mo", "2a", 0, 0, 0], ["Mo", "6h", 0.8914, 0.7828, 0.25], ["S", "2c", "1/3", "2/3", 0.25]]}}, "notes_on_the_results": {"notes": ["No lower state came from starting with parallel or opposed spins."]}, "run_times": {"relaxation_and_ground_state": ["The learned potential PET-MAD, first guess at the structure, which DFT may not use (28 atoms): 18 s on 4 vCPUs (Intel Xeon).", "r²SCAN single point, 2 runs (28 atoms): 29 s (4×4×4 k-mesh, light settings) and 52 s (3×3×3 k-mesh, spin-polarised) on 4 vCPUs (Intel Xeon).", "r²SCAN single point, 21 runs: from 8 s (28 atoms, 4×4×4 k-mesh, spin-polarised, light settings) to 1.9 min (56 atoms, 32 k-points, spin-polarised, light settings) on 16 vCPUs, summing to 11 min.", "r²SCAN relaxation (28 atoms, 5×5×5 k-mesh, 5 steps): 18 s on 16 vCPUs (Intel Xeon).", "r²SCAN single point with band energies (28 atoms, 5×5×5 k-mesh, bands at 58 k-points): 22 s on 16 vCPUs (AMD EPYC).", "Together these used 3.3 vCPU-hours."]}}